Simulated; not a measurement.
{"formula": "Cs2ThBr4Cl2", "space_group": "C2/m", "property": "orbital make-up of the electronic states", "method": {"name": "r²SCAN+rVV10, with Löwdin's projections of the states", "program": "our DFT code", "known_error": "In our tests on 61 crystals, our DFT code and VASP agreed within 0.05 eV on a centre and 1 point on a share nine times in ten, but another choice of orbitals often changes a share by 10 to 60% of itself, and typically moves a centre by 0.1 eV, or by 0.3 for an early metal's d and 0.7 for a metal's p."}, "notes": ["Our DFT code projects the states on free atoms' orbitals, made orthogonal by Löwdin's method, and our own script averages over energy, so counts and shares are approximate.", "A shell's centre is the mean energy of the middle 80% of its filled states, over all its element's atoms, and its marks are the means around their 10% and 90% points. Its count includes its share of the bonds, so a formally empty shell has one too.", "Energies are from the valence-band top, and states are counted down to −12 eV, or −17 for Cs 5p, Th 6d, Br 4p and Cl 3p. A shell may have gaps between its marks, so its centre is a mean and needn't be a level. Weight in a distant band can pull a mark far out, and the centre too.", "The shares of the highest filled and the lowest empty state are means over any states that are degenerate with them. Those within 0.3 eV can differ, since a flatter band nearby can outweigh that state.", "In reality the 5f states of Th are much changed by spin–orbit coupling and by correlation, which are left out, so their figures are only a rough guide.", "The rest of the states lies in shells that aren't named, such as most elements' outer s, or in no orbital, as between the atoms. Most metals' empty p shells aren't projected on, so their neighbours' counts and shares take in part of that weight.", "The empty d shell of Cs isn't projected on, so the other atoms' shares take in part of that weight.", "The d shell of Th is wide enough to take in part of the neighbours' states, so its weight in the filled states can be too high.", "The f shell of Th is empty in the free atom, so its count is mixed in from other states, and its weight in the filled states depends much on the projection.", "r²SCAN puts the empty f levels of Th too low, so their share of the lowest empty states can be too high.", "These states are calculated without spin–orbit coupling, which would split Br 4p, Cs 5p, Th 5f and Th 6d.", "The remaining notes are on the crystal's structure and ground state.", "The gap of a halide in r²SCAN+rVV10 is typically 25 to 35% too narrow, by our tests."], "structure": {"cell": {"a": 13.27, "b": 7.882, "c": 6.212, "beta": 91.88}, "sites": [["Cs", "4i", 0.3314, 0, 0.7382], ["Th", "2a", 0, 0, 0], ["Br", "8j", 0.0906, 0.2596, 0.7546], ["Cl", "4i", 0.1666, 0, 0.2516]], "relaxed_in": "r²SCAN+rVV10", "starting_structure": "a calculated one from the Alexandria database"}, "values": {"filled_shells": {"Cs 5p": {"electrons_per_atom": 6.0, "centre_eV": -6.35, "lower_mark_eV": -6.4, "upper_mark_eV": -6.3}, "Th 6d": {"electrons_per_atom": 2.1, "centre_eV": null, "lower_mark_eV": null, "upper_mark_eV": -1.1}, "Th 5f": {"electrons_per_atom": 0.6, "centre_eV": -0.84, "lower_mark_eV": -1.5, "upper_mark_eV": -0.3}, "Br 4p": {"electrons_per_atom": 5.5, "centre_eV": -0.96, "lower_mark_eV": -2.1, "upper_mark_eV": -0.2}, "Cl 3p": {"electrons_per_atom": 5.5, "centre_eV": -1.52, "lower_mark_eV": -2.5, "upper_mark_eV": -0.5}}, "shares_within_0.3_eV_of_the_valence_band_top_percent": {"Br 4p": 83, "Cl 3p": 14, "Th 5f": 1, "Th 6d": 1, "the rest": 1}, "shares_within_0.3_eV_of_the_conduction_band_bottom_percent": {"Th 5f": 94, "Br 4p": 2, "Th 6d": 1, "Cl 3p": 1, "the rest": 2}, "shares_of_the_highest_filled_state_percent": {"Br 4p": 92, "Cl 3p": 6, "Th 5f": 1, "the rest": 1}, "shares_of_the_lowest_empty_state_percent": {"Th 5f": 97, "the rest": 3}}, "ground_state": {"method": "r²SCAN+rVV10", "program": "our DFT code", "energy_above_hull_meV_per_atom": 6, "magnetic_order": "none"}, "notes_on_the_results": {"notes": ["Part of Th 6d lies far down, among the s bands, which pull its lower mark down to −13.4 eV, and can pull its centre too, which comes out at −3.38 eV, so neither is given as a value.", "The highest energy at which Cs 5p holds most of the states is −6.25 eV, and the next band begins 3.55 eV above that."]}, "run_times": {"this_property": ["Our DFT code, r²SCAN+rVV10 single point with density of states (9 atoms, 4×4×4 k-mesh, 576-point k-mesh for the density of states): 39 s on 16 vCPUs (Intel Xeon)."]}}